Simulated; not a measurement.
{"series": "H between two crystals of Ru(0001)", "what_changes": "its amount", "about": "These values are gathered from the members' own records, and the series may have further members that aren't given here. A pair of members is compared in the methods that have both. The methods disagree on it if two put it in opposite orders, each by more than any stated margin, and it's otherwise too close to tell if one is within that margin. Signs are counted likewise. A percentage is null where the mean size is within the margin. Agreement between methods doesn't show that they're right.", "quantities": [{"quantity": "the specific resistance at 300 K, in fΩ m²", "methods_and_checks": ["Landauer transmission at zero bias between perfect leads, by plane-wave DFT, with every method on one structure. The value is 1/G − (1/G₁ + 1/G₂)/2, where G₁ and G₂ are the ballistic conductances of the two leads alone. A join with foreign atoms is in the lowest form that was found with the conductors' faces free to rearrange, and not as a process would leave it. Leads of one conductor are aligned or twinned, so their clean join has no ordinary grain boundary and little or no resistance, whereas two conductors' has its own. Its values can differ twofold between nearly tied forms, or between repeats. This method missed its lab check. On sharp joins of 27 pairs of elemental metals, the main method differed from the resistances measured in cold, mostly sputtered multilayers by a factor of 1.8 on average, with 16 too high, and several off by over threefold. A magnet counted by a quarter of the sum of its two spins' resistances. Without the 4 pairs that mix most in those samples the mean factor was 1.6. Where two pairs' measurements differ by over 75%, it ordered them rightly 83% of the time. Through a layer of h-BN it was many orders of magnitude under the one measurement, whose transferred sheet may not have been in clean contact. We found no usable measurement for a conducting liner, a residue or a compound's join."], "members": [{"member": "about 3 H atoms per nm²", "note": "It has 3.5 per nm². From the bottom up, the repeat's layers of atoms around the H are 9 Ru / 9 Ru / 1 H / 9 Ru / 9 Ru / 1 H / 9 Ru / 9 Ru, with 2.1, 1.1, 1.1, 2.1, 1.1, 1.1 and 2.1 Å between their mean heights. The plane there that the fewest bonds between the leads' atoms cross has 100% as many as in the lower crystal, counting a bond as fading from 2.72 to 3.04 Å. Other forms, in r²SCAN: 0.0335 (0.00 J/m² higher) and 0.0323 (0.00 J/m² higher).", "r²SCAN": 0.0366, "PBEsol": 0.0363, "LAK": 0.0364}, {"member": "about 7.5 H atoms per nm²", "note": "It has 7.0 per nm². From the bottom up, the repeat's layers of atoms around the H are 9 Ru / 9 Ru / 1 H / 9 Ru / 9 Ru / 3 H / 9 Ru / 9 Ru, with 2.1, 1.1, 1.1, 2.1, 1.1, 1.1 and 2.1 Å between their mean heights. The plane there that the fewest bonds between the leads' atoms cross has 98% as many as in the lower crystal, counting a bond as fading from 2.72 to 3.04 Å. Other forms, in r²SCAN: 0.0677 (0.00 J/m² higher) and 0.0692 (0.00 J/m² higher).", "r²SCAN": 0.0736, "PBEsol": 0.0732, "LAK": 0.0755}, {"member": "about 12 H atoms per nm²", "note": "It has 12.3 per nm². From the bottom up, the repeat's layers of atoms around the H are 9 Ru / 9 Ru / 2 H / 9 Ru / 1 H / 9 Ru / 4 H / 9 Ru / 9 Ru, with 2.1, 1.1, 1.1, 1.1, 1.1, 1.1, 1.1 and 2.1 Å between their mean heights. The plane there that the fewest bonds between the leads' atoms cross has 95% as many as in the lower crystal, counting a bond as fading from 2.72 to 3.04 Å. Other forms, in r²SCAN: 0.134 (0.01 J/m² higher) and 0.111 (0.02 J/m² higher).", "r²SCAN": 0.112, "PBEsol": 0.112, "LAK": 0.114}], "agreement": {"margin": 0.02, "all methods": {"on_each_member's_sign": {"agree": 3, "disagree": 0}, "on_each_pair's_order": {"agree": 3, "disagree": 0}}, "PBEsol against r²SCAN": {"on_each_member's_sign": {"agree": 3, "disagree": 0}, "on_each_pair's_order": {"agree": 3, "disagree": 0}, "mean_difference": -0.000233, "mean_absolute_difference_as_percent_of_the_mean_size": 0.3, "mean_absolute_difference_in_changes_between_members_as_percent_of_their_mean_size": 0.5}, "LAK against r²SCAN": {"on_each_member's_sign": {"agree": 3, "disagree": 0}, "on_each_pair's_order": {"agree": 3, "disagree": 0}, "mean_difference": 0.00123, "mean_absolute_difference_as_percent_of_the_mean_size": 1.8, "mean_absolute_difference_in_changes_between_members_as_percent_of_their_mean_size": 2.9}}}, {"quantity": "the least work of separation that was found, with the foreign atoms free to take either face, in J/m²", "methods_and_checks": ["Plane-wave DFT, at 0 K, with the other methods as single points. A join with foreign atoms is in the lowest form that was found with the conductors' faces free to rearrange, and not as a process would leave it. Leads of one conductor are aligned or twinned, so their clean join has no ordinary grain boundary and little or no resistance, whereas two conductors' has its own. Its values can differ twofold between nearly tied forms, or between repeats. The work of separation is the least that was found for a cut at the join, with the foreign atoms free to take any place on either face, so a fast crack may need more. The leads' atoms only relax after each such move, though that can rebuild a face. None comes from or goes to the bulk on parting, so the faces keep any vacancies of the join. Works of adhesion missed our lab check, on 12 similar pairs, nearly all with Cu. Clean cells at 0 K differed from the measurements, most of which were made hot, by 99% of their size on average (10 too high)."], "members": [{"member": "about 3 H atoms per nm²", "note": "It has 3.5 per nm². From the bottom up, the repeat's layers of atoms around the H are 9 Ru / 9 Ru / 1 H / 9 Ru / 9 Ru / 1 H / 9 Ru / 9 Ru, with 2.1, 1.1, 1.1, 2.1, 1.1, 1.1 and 2.1 Å between their mean heights. The plane there that the fewest bonds between the leads' atoms cross has 100% as many as in the lower crystal, counting a bond as fading from 2.72 to 3.04 Å.", "r²SCAN": 5.11, "PBEsol": 5.52, "RPBE": 4.31}, {"member": "about 7.5 H atoms per nm²", "note": "It has 7.0 per nm². From the bottom up, the repeat's layers of atoms around the H are 9 Ru / 9 Ru / 1 H / 9 Ru / 9 Ru / 3 H / 9 Ru / 9 Ru, with 2.1, 1.1, 1.1, 2.1, 1.1, 1.1 and 2.1 Å between their mean heights. The plane there that the fewest bonds between the leads' atoms cross has 98% as many as in the lower crystal, counting a bond as fading from 2.72 to 3.04 Å.", "r²SCAN": 4.59, "PBEsol": 5.02, "RPBE": 3.83}, {"member": "about 12 H atoms per nm²", "note": "It has 12.3 per nm². From the bottom up, the repeat's layers of atoms around the H are 9 Ru / 9 Ru / 2 H / 9 Ru / 1 H / 9 Ru / 4 H / 9 Ru / 9 Ru, with 2.1, 1.1, 1.1, 1.1, 1.1, 1.1, 1.1 and 2.1 Å between their mean heights. The plane there that the fewest bonds between the leads' atoms cross has 95% as many as in the lower crystal, counting a bond as fading from 2.72 to 3.04 Å.", "r²SCAN": 3.77, "PBEsol": 4.24, "RPBE": 3.09}], "agreement": {"margin": 0.05, "all methods": {"on_each_member's_sign": {"agree": 3, "disagree": 0}, "on_each_pair's_order": {"agree": 3, "disagree": 0}}, "PBEsol against r²SCAN": {"on_each_member's_sign": {"agree": 3, "disagree": 0}, "on_each_pair's_order": {"agree": 3, "disagree": 0}, "mean_difference": 0.437, "mean_absolute_difference_as_percent_of_the_mean_size": 9.7, "mean_absolute_difference_in_changes_between_members_as_percent_of_their_mean_size": 4.5}, "RPBE against r²SCAN": {"on_each_member's_sign": {"agree": 3, "disagree": 0}, "on_each_pair's_order": {"agree": 3, "disagree": 0}, "mean_difference": -0.747, "mean_absolute_difference_as_percent_of_the_mean_size": 16.6, "mean_absolute_difference_in_changes_between_members_as_percent_of_their_mean_size": 9.0}}}]}